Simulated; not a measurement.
{"formula": "Pd2CuGa", "space_group": "P4/mmm", "property": "orbital make-up of the electronic states", "method": {"name": "r²SCAN, with Löwdin's projections of the states", "program": "our DFT code", "known_error": "In our tests on 61 crystals, our DFT code and VASP agreed within 0.05 eV on a centre and 1 point on a share nine times in ten, but another choice of orbitals often changes a share by 10 to 60% of itself, and typically moves a centre by 0.1 eV, or by 0.3 for an early metal's d and 0.7 for a metal's p."}, "notes": ["Our DFT code projects the states on free atoms' orbitals, made orthogonal by Löwdin's method, and our own script averages over energy, so counts and shares are approximate.", "A shell's centre is the mean energy of the middle 80% of its filled states, over all its element's atoms, and its marks are the means around their 10% and 90% points. Its count includes its share of the bonds, so a formally empty shell has one too.", "Energies are from the Fermi level, and states are counted down to −12 eV, or −17 for Ga 4s and Ga 4p. A shell may have gaps between its marks, so its centre is a mean and needn't be a level. Weight in a distant band can pull a mark far out, and the centre too.", "Densities of states are of both spins, and are converged to about 5%, except beside narrow peaks and in dips. Those at the Fermi level are averaged over about 0.1 eV, so beside a steep edge they take in its tail.", "The rest of the states lies in shells that aren't named, such as most elements' outer s, or in no orbital, as between the atoms. Most metals' empty p shells aren't projected on, so their neighbours' counts and shares take in part of that weight."], "caution": "The crystal's structure or ground state is in some doubt; see the notes after the results.", "structure": {"cell": {"a": 3.98, "c": 3.472}, "sites": [["Pd", "2e", 0, 0.5, 0.5], ["Cu", "1a", 0, 0, 0], ["Ga", "1c", 0.5, 0.5, 0]], "relaxed_in": "r²SCAN", "starting_structure": "a calculated one from the Alexandria database"}, "values": {"filled_shells": {"Pd 4d": {"electrons_per_atom": 9.3, "centre_eV": -3.37, "lower_mark_eV": -5.3, "upper_mark_eV": -1.5}, "Cu 3d": {"electrons_per_atom": 9.8, "centre_eV": -2.58, "lower_mark_eV": -4.3, "upper_mark_eV": -1.4}, "Ga 4s": {"electrons_per_atom": 1.2, "centre_eV": -6.94, "lower_mark_eV": -9.2, "upper_mark_eV": -1.0}, "Ga 4p": {"electrons_per_atom": 2.1, "centre_eV": -4.31, "lower_mark_eV": -6.7, "upper_mark_eV": -1.2}}, "states_at_the_fermi_level_per_eV_per_atom": 0.18, "mean_states_per_eV_per_atom_in_ranges_from_the_fermi_level": {"−1.5 to 0 eV": 0.61, "−0.3 to 0 eV": 0.17, "0 to 0.3 eV": 0.19, "0 to 1.5 eV": 0.31}, "shares_at_the_fermi_level_percent": {"Pd 4d": 26, "Ga 4p": 26, "Ga 4s": 12, "Cu 3d": 8, "the rest": 29}, "states_at_the_fermi_level_per_eV_per_atom_of_its_element": {"Pd 4d": 0.095, "Cu 3d": 0.055, "Ga 4s": 0.089, "Ga 4p": 0.19}}, "ground_state": {"method": "r²SCAN", "program": "our DFT code", "energy_above_hull_meV_per_atom": 17, "magnetic_order": "none"}, "notes_on_the_results": {"notes": ["Within 1.5 eV of the Fermi level the density of states, per eV and atom and averaged over about 0.1 eV, is highest (1.34) at −1.15 eV. Within 1.5 eV of the Fermi level it is lowest (0.17) at −0.15 eV.", "The remaining notes are on the crystal's structure and ground state.", "The crystal lies 17 meV per atom above another structure of this formula, one from OQMD in space group I4/mmm."]}, "run_times": {"this_property": ["Our DFT code, r²SCAN single point with density of states (4 atoms, 810 k-points, 5,491-point k-mesh for the density of states): 21 s on 4 vCPUs (AMD EPYC)."]}}